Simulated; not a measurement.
{"guest": "Cu", "face": "IrAl(110)", "about": "Cu in place of Ir, from the face inwards. That bears on whether it gathers at the face of a growing film of IrAl, or is buried in it. The face was cut from the crystal with a = 3.01 Å, with Al and Ir outermost.", "method": "Plane-wave PAW DFT in VASP 6.6.1, with its usual datasets at 450 eV. rev-vdW-DF2 made the structures, from the proposals of the learned potential PET-MAD. RPBE, BEEF-vdW and r²SCAN+rVV10 are single points on those, with all lengths scaled to each one's own lattice. The face is an ideal one, in a small cell with no other defect, and energies are electronic unless they say otherwise. The slab is Al24Ir24, 10.8 Å thick with its lowest 16 atoms held, in a cell of 0.51 nm² by 24.1 Å. Its k-mesh is 3×3 for structures and 5×5 for energies, which are extrapolated from a Gaussian smearing of 0.2 eV, and have a dipole correction. The slab's runs have no spin, and each state was tested for a magnet from one start in rev-vdW-DF2. Against rev-vdW-DF2's, lengths are +0.8% in RPBE, +0.5% in BEEF-vdW, -0.5% in r²SCAN+rVV10. The guest is counted from solid Cu, and the atom that it replaces from solid Ir, which needn't be in equilibrium with this compound.", "search": "One Ir atom was replaced in each of 3 of its planes. At each site, PET-MAD relaxed 32 starts up to 1.5 Å off the site, and DFT the lowest one or two that stayed within 2.4 Å of it and left the other atoms on theirs. Any structure in which whole planes of the film had slid was set aside, even if lower, since these values are for the unfaulted film. The guest may be lower between the atoms, on top of the face, or where a neighbour has filled the site, none of which is sought here, and nor is any barrier.", "known_errors": ["Our check against measurements, mostly quoted ones, had only lone atoms in pure metals, with no halogen and only two on a lattice site. It added the interstitials' zero-point energies. For the deepest H's energy against the enthalpy of solution in the bulk, in 14 cases (H), rev-vdW-DF2 was off by a mean 0.11 eV (24% of their mean size), and by 21% in the changes between them, which met our mark. The first figure is 42% in RPBE, 52% in BEEF-vdW and 23% in r²SCAN+rVV10. For the face's state against the deepest, beside the enthalpy of segregation, in 15 cases (C, S, Si and H), rev-vdW-DF2 was off by a mean 0.29 eV (23% of their mean size), and by 56% in the changes between them, which missed our mark. The first figure is 25% in RPBE, 25% in BEEF-vdW and 30% in r²SCAN+rVV10. Those on a lattice site were off by 0.70 eV (50%) and 0.75 eV (79%), against measurements that we had marked beforehand as weak.", "In random samples, the differences between a case's states and tops moved by a mean 0.01 eV (1% of their mean size) and at most 0.10 eV, in 174 cases, with two more k-points each way in rev-vdW-DF2. Lone atoms' formation energies then moved by a mean 0.01 eV (1% of their mean size) and at most 0.14 eV, in 171 cases. The Bader charges' grid wasn't tested.", "Our DFT code, a second code with its own datasets, differed on the energies between states and tops by a mean 0.02 eV (1% of their mean size) and at most 0.14 eV, in 122 cases, and in r²SCAN+rVV10 by a mean 0.02 eV (1% of their mean size) and at most 0.15 eV, in 122 cases. It didn't repeat the formation energies.", "On lattice sites, a larger slab moved those differences in rev-vdW-DF2 by a mean 0.11 eV (13% of their mean size) and at most 0.53 eV, in 18 cases, and the formation energies by a mean 0.09 eV (5% of their mean size) and at most 0.59 eV, in 20 cases.", "Between the atoms, a larger slab moved those differences in rev-vdW-DF2 by a mean 0.08 eV (4% of their mean size) and at most 0.37 eV, in 9 cases, and the formation energies by a mean 0.05 eV (4% of their mean size) and at most 0.20 eV, in 9 cases.", "With three times the starts, on the same potential, 1 of 119 states and 1 of 15 tops were new or over 0.05 eV lower."], "sites": [{"site_under_the_outermost_atoms_Å": 0.3, "the_guest_lies": "in the site", "formation_energy_eV": {"rev-vdW-DF2": 0.69, "RPBE": 0.74, "BEEF-vdW": 0.77, "r²SCAN+rVV10": 0.84, "range": "0.15 eV, 20% of their mean size", "signs": "agree"}, "energy_over_that_at_4.4_Å_eV": {"rev-vdW-DF2": -0.8, "RPBE": -0.73, "BEEF-vdW": -0.77, "r²SCAN+rVV10": -0.84, "range": "0.11 eV, 14% of their mean size", "signs": "agree"}, "in_rev-vdW-DF2": {"move_off_the_site_Å": 0.07, "height_over_the_clean_face's_outermost_atoms_Å": -0.19, "nearest_neighbours_Å": {"Al": [2.55, 2.55, 2.67, 2.67, 2.67, 2.67], "Ir": [2.91, 2.91, 2.98, 2.98]}, "bader_charge_e": -0.48, "largest_move_of_a_film_atom_Å": 0.1, "it_and_its_neighbours_Å": "Cu 0.00 0.00 -0.19; Al -1.22 0.86 -2.25; Al 1.22 -0.86 -2.25; Al 2.51 0.89 -0.02; Al -2.51 -0.89 -0.02; Al 0.00 -2.66 -0.02; Al 0.00 2.66 -0.02; Ir -2.38 1.68 -0.24; Ir 2.38 -1.68 -0.24; Ir -1.21 -1.71 -2.30; Ir 1.21 1.71 -2.31"}}, {"site_under_the_outermost_atoms_Å": 2.3, "the_guest_lies": "in the site", "formation_energy_eV": {"rev-vdW-DF2": 1.1, "RPBE": 1.08, "BEEF-vdW": 1.16, "r²SCAN+rVV10": 1.26, "range": "0.18 eV, 16% of their mean size", "signs": "agree"}, "energy_over_that_at_4.4_Å_eV": {"rev-vdW-DF2": -0.4, "RPBE": -0.39, "BEEF-vdW": -0.39, "r²SCAN+rVV10": -0.42, "range": "0.03 eV, 7% of their mean size", "signs": "agree"}, "in_rev-vdW-DF2": {"move_off_the_site_Å": 0.09, "height_over_the_clean_face's_outermost_atoms_Å": -2.25, "nearest_neighbours_Å": {"Al": [2.6, 2.6, 2.6, 2.6, 2.61, 2.61, 2.78, 2.78], "Ir": [2.9, 2.9, 2.97, 2.97, 3.02, 3.02]}, "bader_charge_e": -0.44, "largest_move_of_a_film_atom_Å": 0.08, "it_and_its_neighbours_Å": "Cu 0.00 0.00 -2.25; Al 1.21 -0.86 -4.38; Al -1.21 0.86 -4.38; Al -2.45 -0.87 -2.25; Al 0.00 -2.60 -2.25; Al 0.00 2.61 -2.25; Al 2.46 0.87 -2.25; Al -1.23 0.87 0.08; Al 1.23 -0.87 0.08; Ir -1.22 -1.72 -0.27; Ir 1.22 1.73 -0.27; Ir -2.43 1.72 -2.35; Ir 2.43 -1.72 -2.35; Ir 1.22 1.72 -4.41; Ir -1.22 -1.72 -4.41"}}, {"site_under_the_outermost_atoms_Å": 4.4, "the_guest_lies": "in the site", "formation_energy_eV": {"rev-vdW-DF2": 1.5, "RPBE": 1.47, "BEEF-vdW": 1.54, "r²SCAN+rVV10": 1.68, "range": "0.21 eV, 14% of their mean size", "signs": "agree"}, "in_rev-vdW-DF2": {"move_off_the_site_Å": 0.04, "height_over_the_clean_face's_outermost_atoms_Å": -4.39, "nearest_neighbours_Å": {"Al": [2.59, 2.59, 2.59, 2.59, 2.61, 2.61, 2.62, 2.62], "Ir": [2.94, 2.94, 2.99, 2.99, 3.01, 3.01]}, "bader_charge_e": -0.56, "largest_move_of_a_film_atom_Å": 0.03, "it_and_its_neighbours_Å": "Cu 0.00 0.00 -4.39; Al 0.00 -2.59 -4.40; Al -2.44 -0.87 -4.40; Al 2.44 0.87 -4.40; Al 0.00 2.59 -4.40; Al 1.22 -0.86 -6.53; Al -1.22 0.86 -6.53; Al 1.23 -0.87 -2.25; Al -1.23 0.87 -2.25; Ir -1.22 -1.73 -2.35; Ir 1.22 1.73 -2.35; Ir 2.44 -1.73 -4.43; Ir -2.44 1.73 -4.43; Ir -1.22 -1.73 -6.52; Ir 1.22 1.73 -6.52"}}], "run_times": ["rev-vdW-DF2 single points on a crystal at several volumes in VASP, 3 runs (1 to 2 atoms): 359 to 406 s each on 16 vCPUs (AMD EPYC).", "RPBE single points on a crystal at several volumes in VASP, 3 runs (1 to 2 atoms): 24 to 35 s each on 16 vCPUs (AMD EPYC).", "BEEF-vdW single points on a crystal at several volumes in VASP, 3 runs (1 to 2 atoms): 226 to 438 s each on 16 vCPUs (AMD EPYC, Intel Xeon).", "r²SCAN+rVV10 single points on a crystal at several volumes in VASP, 3 runs (1 to 2 atoms): 80 to 107 s each on 16 vCPUs (AMD EPYC).", "a search with the learned potential PET-MAD, 4 runs (48 atoms): 28 to 47 s each on 16 vCPUs (AMD EPYC, Intel Xeon).", "rev-vdW-DF2 relaxation of a slab in VASP, with the learned potential PET-MAD choosing the steps, 5 runs (48 atoms): 298 to 588 s each on 16 vCPUs (AMD EPYC, Intel Xeon).", "rev-vdW-DF2 single point on a slab in VASP, with Bader's charges by critic2, 4 runs (48 atoms): 320 to 421 s each on 16 vCPUs (AMD EPYC, Intel Xeon).", "RPBE, BEEF-vdW and r²SCAN+rVV10 single points on a slab in VASP, 4 runs (48 atoms): 1,043 to 1,588 s each on 16 vCPUs (AMD EPYC).", "rev-vdW-DF2 test for spin in VASP, 4 runs (48 atoms): 514 to 706 s each on 16 vCPUs (AMD EPYC)."]}